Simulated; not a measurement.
{"formula": "FeCo3", "space_group": "P2/m", "property": "orbital make-up of the electronic states", "method": {"name": "r²SCAN, with Löwdin's projections of the states", "program": "our DFT code", "known_error": "In our tests on 61 crystals, our DFT code and VASP agreed within 0.05 eV on a centre and 1 point on a share nine times in ten, but another choice of orbitals often changes a share by 10 to 60% of itself, and typically moves a centre by 0.1 eV, or by 0.3 for an early metal's d and 0.7 for a metal's p."}, "notes": ["Our DFT code projects the states on free atoms' orbitals, made orthogonal by Löwdin's method, and our own script averages over energy, so counts and shares are approximate.", "A shell's centre is the mean energy of the middle 80% of its filled states, over all its element's atoms, and its marks are the means around their 10% and 90% points. Its count includes its share of the bonds, so a formally empty shell has one too.", "Energies are from the Fermi level, and states are counted down to −12 eV. A shell may have gaps between its marks, so its centre is a mean and needn't be a level. Weight in a distant band can pull a mark far out, and the centre too.", "Densities of states are of both spins, and are converged to about 5%, except beside narrow peaks and in dips. Those at the Fermi level are averaged over about 0.1 eV, so beside a steep edge they take in its tail.", "The rest of the states lies in shells that aren't named, such as most elements' outer s, or in no orbital, as between the atoms. Most metals' empty p shells aren't projected on, so their neighbours' counts and shares take in part of that weight.", "The remaining notes are on the crystal's structure and ground state.", "r²SCAN puts the magnetic metals Cr, Fe and Co too low in energy beside many of their compounds, so one that has been made can seem unstable, most of all where that element is among its competing phases.", "r²SCAN can give a metal moments that are too large, or that the real one lacks, and can choose the wrong order."], "values": {"filled_shells": {"Fe 3d": {"electrons_per_atom": 6.7, "centre_eV": -3.27, "lower_mark_eV": -5.4, "upper_mark_eV": -1.5}, "Co 3d": {"electrons_per_atom": 7.7, "centre_eV": -3.21, "lower_mark_eV": -5.3, "upper_mark_eV": -1.5}}, "states_at_the_fermi_level_per_eV_per_atom": 0.75, "mean_states_per_eV_per_atom_in_ranges_from_the_fermi_level": {"−1.5 to 0 eV": 0.49, "−0.3 to 0 eV": 0.67, "0 to 0.3 eV": 0.88, "0 to 1.5 eV": 1.17}, "shares_at_the_fermi_level_percent": {"Co 3d": 71, "Fe 3d": 17, "the rest": 13}, "states_at_the_fermi_level_per_eV_per_atom_of_its_element": {"Fe 3d": 0.5, "Co 3d": 0.71}}, "structure": {"cell": {"a": 4.675, "b": 3.981, "c": 4.883, "beta": 100.05}, "sites": [["Fe", "2m", 0.2486, 0, 0.3722], ["Co", "1b", 0, 0.5, 0], ["Co", "1f", 0, 0.5, 0.5], ["Co", "2m", 0.2477, 0, 0.8733], ["Co", "2n", 0.4989, 0.5, 0.248]], "relaxed_in": "r²SCAN", "starting_structure": "a calculated one from the Alexandria database"}, "ground_state": {"method": "r²SCAN", "program": "our DFT code", "energy_above_hull_meV_per_atom": 23, "magnetic_order": "ferromagnetic"}, "notes_on_the_results": {"notes": ["Within 1.5 eV of the Fermi level the density of states, per eV and atom and averaged over about 0.1 eV, is highest (1.48) at +1.20 eV. Within 1.5 eV of the Fermi level it is lowest (0.34) at −0.95 eV."]}, "run_times": {"this_property": ["Our DFT code, r²SCAN single point with density of states (8 atoms, 576 k-points, 3,332-point k-mesh for the density of states, spin-polarised): 2.7 min on 16 vCPUs (Intel Xeon)."]}}